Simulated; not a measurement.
{"step": "SiIN(CH3)2* → N(CH3)2* + SiI*", "face": "hexagonal MoSi₂(10-11)", "about": "Part of a network of reactions for the thermal atomic layer deposition of MoSi2 on itself. The slab was cut from the crystal at rev-vdW-DF2's lattice (a = 4.612, c = 6.600 Å), and is 6.8 Å thick, with its lowest 45% of atoms held and Si outermost. In rev-vdW-DF2 it had the lowest surface energy, by only 0.7%, of 24 endings of 6 low-index faces that aren't polar, each in its smallest cell, at chemical potentials midway between those of the film's equilibria with its two neighbouring solids. In rev-vdW-DF2's tests of this slab with Cl, CO and an adatom, a finer k-mesh than the energies' moved an energy of adsorption by up to 0.02 eV (1.5%), a wider cell (where the site was the same) by 0.02 eV (1.3%), and more held layers by 0.03 eV (2.0%), where the percentages are of those energies' mean size. The solid MoSi2 of a cycle's reactions is the usual form, against which this one's static energy is +0.028 eV an atom in rev-vdW-DF2. The film is taken to be this form of the crystal, though it may grow in another, or be amorphous.", "method": "Plane-wave PAW DFT in our DFT code. rev-vdW-DF2 made the structures and vibrations, from starts that learned potentials proposed, and r²SCAN+rVV10, optB88-vdW and RPBE are single points on those structures. optB88-vdW is close kin to rev-vdW-DF2, so their agreement shows little, and RPBE has no dispersion, so it binds large fragments too weakly. A star marks what is adsorbed. Each fragment is alone in its cell on a clean face, where a film that grows is crowded and rough. Energies are electronic, with no zero-point energy unless they say so. The slab is Mo18Si42, with its lowest 27 atoms held, in a cell of 1.07 nm² by 22.5 Å, with a dipole correction. Its k-mesh is 2×2 shifted for structures and 3×3 for energies, which are extrapolated from a Gaussian smearing of 0.2 eV. Each energy had a search for lower electronic states. rev-vdW-DF2's also tested for a magnet, and the other methods have spin only where it found one. Wavenumbers are with the slab held still, so by the reduced mass the stretch of a bond to one of its atoms is too low, by up to about half where that atom is much the lighter. Reactants and products are each at their lowest found, and apart, from runs that aren't among those timed here. Atoms count as bonded within 1.22 times the sum of their covalent radii plus 0.1 Å, and hollows of different stacking aren't told apart.", "search": "The learned potential PET-MAD began 18 scans and 40 guesses with the bonds half made, and refined the lowest, which it also tried at 24 other places. Another learned potential climbed from 32 copies of the lowest tops. DFT tried 4 of the lowest paths, and a lower one may exist. Moves between sites and conformers are taken to be faster than the step. One calculator jumped between all these structures, which is the likely cause of any warning on its trajectory's energy.", "known_errors": ["Against 15 barriers of small molecules on Ru, Rh, Ir and NiAl, derived from measurements (three are those of functionals that match molecular beams, one of them RPBE), the mean absolute error was 0.41 eV (46% of the mean size) in rev-vdW-DF2, 0.50 (55%) in r²SCAN+rVV10, 0.35 (39%) in optB88-vdW and 0.16 (18%) in RPBE. On average rev-vdW-DF2 put the 7 from the gas 0.56 eV (77%) too low, the 5 splittings on the surface 0.29 eV (31%) too low and the 3 recombinations 0.28 eV (22%) too high. In rev-vdW-DF2, 29 differences between them of over 0.2 eV (0.87 on average) were 58% off, and 86% had the right sign. So rev-vdW-DF2 missed our pass mark (0.2 eV and 25%, with differences under 50% off and 85% right in sign). RPBE met it. Trends between faces are barely tested. No measured case had a halogen, a precursor or a large ligand, or was on Mo or a silicide.", "A random 162 steps were searched again on PET-MAD alone, about three times as hard and from another seed. In rev-vdW-DF2 its top was over 0.1 eV lower (about 14% of a typical barrier) in 24, and that much higher in 11. Only 10 of the lower ones were converged saddles that lead to the products, and those were at most 0.5 eV lower.", "As a test of the program alone, VASP made r²SCAN+rVV10 single points on the same structures for 1099 steps of smaller fragments without spin. Its barriers differed from our DFT code's by a mean 0.004 eV (0.6% of their mean size), and by at most 0.03."], "outcome": "The top is a saddle that was converged on DFT's forces, with a negative curvature along its mode. DFT relaxations from its two sides gave the structures before and after it. Those could stop at 0.05 eV/Å, so either may be a shelf and no true minimum.", "top_above_the_reactants_eV": {"rev-vdW-DF2": 0.56, "r²SCAN+rVV10": 0.6, "optB88-vdW": 0.55, "RPBE": 0.36, "range": "0.24 eV, 46% of their mean size (0.05 eV without RPBE)"}, "reaction_energy_eV": {"rev-vdW-DF2": -0.06, "r²SCAN+rVV10": -0.14, "optB88-vdW": -0.04, "RPBE": -0.28, "range": "0.24 eV, 185% of their mean size (0.10 eV without RPBE)", "signs": "agree"}, "rates": {"about": "By transition-state theory, at kT/h over the highest in free energy of the top and the two sides, with no tunnelling, diffusion or count of equivalent paths. Where two fragments meet, a constant is per site, and is to be multiplied by both coverages. The adsorbate's atoms vibrate harmonically on a rigid slab, with imaginary modes and those under 50 cm⁻¹ raised to that, which understates the entropy of what is loosely bound.", "°C": [200, 300, 400], "forward": {"rev-vdW-DF2_zero_point_change_to_the_top_eV": -0.04, "rev-vdW-DF2_prefactor_over_the_top_at_300_°C_per_s": "1.4e+13", "log10_rate_constant_per_s": {"rev-vdW-DF2": [7.5, 8.6, 9.3], "r²SCAN+rVV10": [7.2, 8.3, 9.0], "optB88-vdW": [7.6, 8.6, 9.4], "RPBE": [9.7, 10.4, 10.8], "range": [2.5, 2.1, 1.8], "range_without_RPBE": [0.4, 0.3, 0.4]}}, "backward": {"rev-vdW-DF2_zero_point_change_to_the_top_eV": -0.02, "rev-vdW-DF2_prefactor_over_the_top_at_300_°C_per_s": "3.7e+12", "log10_rate_constant_per_s": {"rev-vdW-DF2": [6.1, 7.3, 8.1], "r²SCAN+rVV10": [4.9, 6.2, 7.2], "optB88-vdW": [6.4, 7.5, 8.3], "RPBE": [5.9, 7.1, 7.9], "range": [1.5, 1.3, 1.1], "range_without_RPBE": [1.5, 1.3, 1.1]}}}, "in_rev-vdW-DF2": {"apart": {"SiIN(CH3)2*": "N to 1 Si; Si to 2 Mo and 3 Si", "N(CH3)2*": "N to 2 Si", "SiI*": "Si to 2 Mo and 3 Si"}, "along_the_path": {"before": {"eV_against_the_top_on_the_structures_mesh": -0.22, "parting_N5–Si10_Å": 1.99, "bonded": "N to 1 Si; Si to 2 Mo and 2 Si"}, "top": {"eV_against_the_top_on_the_structures_mesh": 0.0, "parting_N5–Si10_Å": 2.57, "bonded": "N to 1 Si; Si to 2 Mo and 3 Si"}, "after": {"eV_against_the_top_on_the_structures_mesh": -0.73, "parting_N5–Si10_Å": 3.8, "bonded": "N to 2 Si; Si to 2 Mo and 3 Si"}}, "at_the_top": {"bonds_to_the_slab_Å": {"N5–Si(s)": [1.79], "Si10–Si(s)": [2.51, 2.61, 2.85], "Si10–Mo(s)": [2.56, 2.62]}, "own_bonds_Å": {"C1–N5": 1.46, "N5–C6": 1.46, "Si10–I11": 2.54}, "bader_charge_e": -0.73, "bader_charges_e": {"C1": 0.32, "N5": -1.38, "C6": 0.31, "Si10": 0.33, "I11": -0.42}, "work_function_eV": {"clean": 5.07, "with_it": 4.57}, "d_band_centre_of_the_bonded_atoms_when_clean_eV": -0.19, "largest_move_of_a_slab_atom_Å": 0.26, "wavenumbers_cm-1": "35i 29 64 85 99 145 166 197 214 251 278 285 310 370 524 906 1031 1058 1108 1136 1220 1380 1402 1411 1424 1429 1446 2891 2899 2957 2962 2994 2998", "structure_Å": "C1 0.00 0.00 2.57; H2 -1.02 0.30 2.88; H3 -0.09 -0.92 1.97; H4 0.60 -0.21 3.47; N5 0.66 1.05 1.80; C6 0.89 2.26 2.57; H7 1.41 2.01 3.51; H8 -0.06 2.78 2.80; H9 1.52 2.96 1.99; Si10 2.82 0.58 0.48; I11 3.94 0.26 2.73; Si(s) 0.31 1.15 0.04; Mo(s) 4.02 -0.26 -1.69; Mo(s) 2.61 2.54 -1.15; Si(s) 1.86 -1.51 -0.54; Si(s) 5.08 1.96 -0.57"}}, "run_times": ["a search for a fragment's poses with the learned potential PET-MAD (71 atoms): 697 s on 16 vCPUs (Intel Xeon).", "a search for a step's saddles with the learned potential PET-MAD (71 atoms): 703 s on 16 vCPUs (Intel Xeon).", "rev-vdW-DF2 search for a saddle and its ends in our DFT code, with the learned potential PET-MAD choosing the steps, 2 runs (71 atoms): 539 to 659 s each on 16 vCPUs (AMD EPYC, Intel Xeon).", "rev-vdW-DF2 relaxation of a slab in our DFT code (60 atoms): 35 s on 16 vCPUs (Intel Xeon).", "rev-vdW-DF2 single point on a slab in our DFT code, with a search for lower electronic states, 3 runs (60 to 71 atoms): 17 to 480 s each on 16 vCPUs (AMD EPYC, Intel Xeon).", "r²SCAN+rVV10 single point on a slab in our DFT code, with a search for lower electronic states, 2 runs (60 to 71 atoms): 61 to 86 s each on 16 vCPUs (AMD EPYC).", "optB88-vdW single point on a slab in our DFT code, with a search for lower electronic states, 2 runs (60 to 71 atoms): 43 to 101 s each on 16 vCPUs (AMD EPYC, Intel Xeon).", "RPBE single point on a slab in our DFT code, with a search for lower electronic states, 2 runs (60 to 71 atoms): 19 to 34 s each on 16 vCPUs (AMD EPYC, Intel Xeon).", "searches for saddles and their ends with a learned potential, and not DFT (71 atoms): 25 s on one shared H100.", "rev-vdW-DF2 force constants of an adsorbate by finite differences in our DFT code, 2 runs (71 atoms): 723 to 988 s each on 16 vCPUs (Intel Xeon)."]}